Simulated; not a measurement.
{"formula": "CsAuCl2", "space_group": "R-3m", "property": "relaxed structure and formation energy", "method": {"name": "r²SCAN+rVV10", "program": "our DFT code"}, "notes": ["A learned potential took the relaxation's first steps, and DFT finished it. No distortion of lower symmetry was looked for, except any that an order of spins or orbitals brings, so the crystal may be unstable against one.", "The values with spin–orbit coupling rest on a further run, with no atom moved. All the others leave it out. In our tests on six compounds, our DFT code and VASP differed by 0.01 eV per atom on average in the coupling's effect on the formation energy.", "The hull is built from a list of measured and predicted phases of these elements, in the same method. Most of those were relaxed by a learned potential and then loosely by DFT, which in a few left the potential's cell as it was.", "In our tests the cohesive energies of 22 transition metals missed by 0.4 eV per atom on average, and a compound carries its elements' errors in proportion.", "The formation energy is relative to bcc Cs, fcc Au and Cl₂ molecules.", "In our tests on compounds of Rh, Ir, Pd, Pt or Au with oxygen or a halogen, the gap in r²SCAN+rVV10 was typically 30 to 50% narrower than HSE06's, which may itself be too wide.", "With spin–orbit coupling a gap in r²SCAN+rVV10 is usually too narrow, so it needn't be nearer the real one than the gap without."], "structure": {"cell": {"a": 5.621, "c": 20.693}, "sites": [["Cs", "3a", 0, 0, 0], ["Au", "3b", 0, 0, 0.5], ["Cl", "6c", 0, 0, 0.3905]], "relaxed_in": "r²SCAN+rVV10", "before_relaxation": {"source": "a calculated one from the Alexandria database", "space_group": "R-3m", "cell": {"a": 5.679, "c": 21.744}, "sites": [["Cs", "3a", 0, 0, 0], ["Au", "3b", 0, 0, 0.5], ["Cl", "6c", 0, 0, 0.3947]]}}, "values": {"formation_energy_eV_per_atom": -1.243, "energy_above_hull_meV_per_atom": 167, "cohesive_energy_eV_per_atom": 3.05, "band_gap_eV": 3.93, "gap_is_direct": false, "least_direct_gap_eV": 4.35, "density_g_per_cm3": 3.53, "volume_Å3_per_atom": 47.19, "magnetic_order": "none", "formation_energy_with_spin_orbit_eV_per_atom": -1.227, "band_gap_with_spin_orbit_eV": 3.67, "least_direct_gap_with_spin_orbit_eV": 4.04, "dimensions_of_bonding": 3, "is_polar": false, "nearest_neighbours_Å": {"Au–Cl": 2.27, "Cs–Cl": 3.45}, "neighbours": {"Cs": "6 Cl at 3.45 Å", "Au": "2 Cl at 2.27 Å (180° apart)", "Cl": "1 Au at 2.27 Å and 3 Cs at 3.45 Å"}, "lowest_mixture_of_other_formulas": [{"formula": "CsAuCl3", "space_group": "I4/mmm", "share_of_atoms": 0.625, "formation_energy_eV_per_atom": -1.32, "structure_is_from": "the Materials Project"}, {"formula": "CsCl", "space_group": "Pm-3m", "share_of_atoms": 0.25, "formation_energy_eV_per_atom": -2.341, "structure_is_from": "the Materials Project"}, {"formula": "Au", "share_of_atoms": 0.125}], "energy_above_that_mixture_meV_per_atom": 167}, "notes_on_the_results": {"notes": ["No other structure of this formula was found to lie lower.", "No moments survive from a start with parallel spins.", "The band gap is indirect, from the zone-boundary point k = (0, 0, 1.5) to Γ. The least direct gap lies at Γ. Here k is in the reciprocal axes of the conventional cell."], "on_the_method": {"known_error": "On compounds with a large volume per atom in our tests, it missed measured formation enthalpies by 0.06 eV per atom and volumes by 1.7% on average. Its competing phases and elements may have used any of our builds. Put on one zero, their energies agreed within 0.13 meV per atom in nine of ten, but about one magnetic run in fifty ended in another state."}}, "run_times": {"relaxation_and_ground_state": ["The learned potential PET-MAD, first guess at the structure, which DFT may not use (4 atoms): 13 s on 4 vCPUs (AMD EPYC).", "Our DFT code, r²SCAN+rVV10 single point, 2 runs (4 atoms): 6 s (36 k-points) and 8 s (49 k-points, spin-polarised) on 4 vCPUs (Intel Xeon).", "Our DFT code, r²SCAN+rVV10 relaxation, 3 runs (4 atoms): from 8 s (4×4×4 k-mesh, 2 steps) to 13 s (245 k-points, 2 steps) on 4 vCPUs (Intel Xeon), summing to 34 s.", "Our DFT code, r²SCAN+rVV10 single point with band energies, 2 runs (4 atoms, 4×4×4 k-mesh): 8 s (bands at 17 k-points) and 11 s (bands at 51 k-points) on 4 vCPUs (Intel Xeon).", "Our DFT code, r²SCAN+rVV10+SOC single point with band energies (4 atoms, 36 k-points, bands at 10 k-points): 12 s on 4 vCPUs (Intel Xeon).", "Our DFT code, r²SCAN+rVV10+SOC single point with band energies (4 atoms, 36 k-points, with a search for the band edges over many further k-points): 11 s on 16 vCPUs (Intel Xeon).", "Together these used 9.1 vCPU-minutes."]}}